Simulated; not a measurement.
{"formula": "KAg2PS4", "space_group": "I-42m", "property": "the gap and the moments in HISS, a hybrid with two range separations", "method": {"name": "a middle-range hybrid, starting from the crystal as relaxed in r²SCAN", "program": "dft", "run_in": "HISS", "in_general": "HISS has exact exchange only at middle range (Lucero et al., 2012). Spin–orbit coupling and zero-point motion are left out. Allowing for those, in our tests it usually beat HSE06 in main-group semiconductors above 1.5 eV (tetrahedral ones mostly within 0.3), copper and silver halides, and wide-gap ionic crystals, though there it stays too narrow. Narrower gaps were too wide, and transition-metal oxides' by up to 3 eV. The DFT code gives the levels and the moments, and our own scripts find the band edges among them.", "caveats": ["The authors of HISS fitted its three parameters partly to the band gaps of a small set of solids, and this crystal may have been among them."]}, "notes": ["The DFT code calculated the crystal as relaxed in r²SCAN, with no atom moved, in HISS, which has exact exchange only at middle range, on PBE: at most 36%, where two electrons are 0.8 Å apart, and none where they meet or are far apart."], "values": {"band_gap_by_HISS_in_eV": 2.84, "excess_of_the_least_direct_gap_over_the_band_gap_by_HISS_in_eV": 0.37}, "structure": {"cell": {"a": 6.632, "c": 8.247}, "sites": [["K", "2a", 0, 0, 0], ["Ag", "4d", 0, 0.5, 0.25], ["P", "2b", 0, 0, 0.5], ["S", "8i", 0.1813, 0.1813, 0.3601]], "relaxed_in": "r²SCAN", "starting_structure": "a measured one from the Crystallography Open Database"}, "notes_on_the_results": {"notes": ["Band gap (HISS): 2.84 eV, indirect, from the zone-boundary point k = (0, 0, 1) to Γ. The least direct gap is 3.22 eV, at the zone-boundary point k = (0, 0, 1). r²SCAN's own gap is 1.61 eV, and its least direct gap is 2.08 eV. Here k is in the reciprocal axes of the conventional cell."]}, "run_times": {"this_calculation": ["HISS single point with band energies (8 atoms, 75 k-points, bands at 3 k-points): 34 s on 16 vCPUs (AMD EPYC)."]}}